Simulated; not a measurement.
{"formula": "SrCaP2", "space_group": "P-62m", "property": "self-trapping of a carrier as a small polaron", "of": {"carrier": "hole"}, "method": {"name": "r²SCAN+rVV10 supercell at one k-point, searched from several distortions in PBEsol, with the carrier's self-interaction avoided by taking its energy from an orbital of the distorted, neutral cell and its forces from a run with a twentieth of it", "program": "VASP 6.6.1, with our DFT code for the permittivities", "known_error": "In 34 cases in oxides and halides, of which only three were free holes, it agreed with measurement on whether a carrier traps itself."}, "caution": "The crystal's structure or ground state is in some doubt; see the notes after the results.", "structure": {"cell": {"a": 7.794, "c": 5.924}, "sites": [["Sr", "3f", 0.3618, 0, 0], ["Ca", "3g", 0.6927, 0, 0.5], ["P", "2e", 0, 0, 0.194], ["P", "4h", "1/3", "2/3", 0.3093]], "relaxed_in": "r²SCAN+rVV10", "starting_structure": "a calculated one, made by putting other elements into a structure from the Materials Project or the Crystallography Open Database and relaxing it with the learned potential PET-OMat"}, "values": {"trapping_energy_eV": 0.0}, "ground_state": {"method": "r²SCAN+rVV10", "program": "our DFT code", "energy_above_hull_meV_per_atom": 0, "magnetic_order": "none"}, "notes_on_the_results": {"notes": ["The supercell has 48 atoms, and its images lie 9.8 Å apart. In that cell, at one mean-value k-point, away from Γ, VASP relaxed seven starting distortions with PBEsol, and then with r²SCAN+rVV10 the lowest that stayed localised and the likeliest that didn't. In r²SCAN+rVV10, at that k-point, the undistorted cell's highest filled orbital is 76% on P, 13% on Ca and 11% on Sr, counting only what lies within spheres about the atoms.", "No self-trapped hole was found. PBEsol kept the hole on and around one P (one with 3 Ca, 1 P and 3 Sr neighbours), but in r²SCAN+rVV10 it spread too far to count as localised. So the trapping energy is given as 0. A large polaron, wider than the cell, isn't ruled out.", "A starting distortion around a single atom was calculated for P and Ca, and for no other element. A lower state may have been missed, since the starting structures covered not the site of Sr.", "The remaining notes are on the crystal's structure and ground state.", "At its size, the gap in r²SCAN+rVV10 is typically 20 to 40% too narrow, by our tests, and can be under half the real one."]}, "run_times": {"this_property": ["Our DFT code, r²SCAN single point, 2 runs (12 atoms): 8 s (36 k-points) and 18 s (175 k-points) on 4 vCPUs (AMD EPYC).", "Our DFT code, r²SCAN single point with band energies (12 atoms, 96 k-points, bands at 65 k-points): 12 s on 16 vCPUs (AMD EPYC).", "Our DFT code, r²SCAN single point with band energies, 2 runs (12 atoms, 96 k-points): 12 s (bands at 6 k-points) and 19 s (bands at 22 k-points) on 4 vCPUs (AMD EPYC).", "Our DFT code, r²SCAN DFPT Γ-point phonons, permittivity and Born charges with their ground state (12 atoms, 96 k-points, further k-points of its own for the field's response): 1.7 min on 16 vCPUs (Intel Xeon).", "pydefect, finite-size charge corrections, 5 runs: 2 s each on 4 vCPUs, summing to 10 s."]}}